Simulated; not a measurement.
{"formula": "CsSrYCl6", "space_group": "P312", "property": "spin–orbit splittings at the band edges", "method": {"name": "r²SCAN with spin–orbit coupling", "program": "dft", "known_error": "In our tests on 11 semiconductors with no atom heavier than tellurium, r²SCAN's split-off energies were typically 5% under the measured ones (in Carrier and Wei, arXiv:cond-mat/0403409), while its gaps are usually too narrow, and its spin splittings have had only one test against measurement (Sakano et al., arXiv:1205.3005)."}, "notes": ["The bands, and so the gap, were made self-consistent with spin–orbit coupling, with no atom moved.", "Coordinates of k are in the reciprocal axes of the conventional cell.", "The remaining notes are on the crystal's structure and ground state.", "The gap of a halide in r²SCAN+rVV10 is typically 25 to 35% too narrow, by our tests."], "structure": {"cell": {"a": 7.334, "c": 7.071}, "sites": [["Cs", "1a", 0, 0, 0], ["Sr", "1d", "1/3", "2/3", 0.5], ["Y", "1f", "2/3", "1/3", 0.5], ["Cl", "6l", 0.3924, 0.024, 0.7176]], "relaxed_in": "r²SCAN+rVV10", "starting_structure": "a calculated one from the Alexandria database"}, "values": {"r²SCAN_gap_without_the_coupling_eV": 5.97, "r²SCAN_gap_with_the_coupling_eV": 5.94, "valence_top_at": "near k = (0.33, 0.33, 0.17)", "conduction_bottom_at": "H", "valence_spin_splitting_meV": 16, "conduction_spin_splitting_meV": 29}, "ground_state": {"method": "r²SCAN+rVV10", "program": "dft", "energy_above_hull_meV_per_atom": 62, "magnetic_order": "none"}, "notes_on_the_results": {"notes": ["Without the coupling, neither edge is a threefold level that lies clear of the other bands, so no split-off energy is given.", "Spins at the valence edge: the band's two branches lie 16 meV apart, with their spins along [0 0 1]. The edge is a valley away from the k-points at which time reversal makes them meet, so it has no linear coefficient.", "Spins at the conduction edge: the band's two branches lie 29 meV apart, with their spins along [0 0 1]. The edge is a valley away from the k-points at which time reversal makes them meet, so it has no linear coefficient. Of such points the band comes nearest to the edge at M, 32 meV higher, near which its branches part by 2αk, with α of 0.06 eV Å along [2 1 0] and next to nothing across it."]}, "run_times": {"this_property": ["r²SCAN single point, 2 runs (9 atoms): 6 s (36 k-points) and 9 s (150 k-points) on 4 vCPUs (AMD EPYC).", "r²SCAN single point with band energies, 3 runs (9 atoms, 36 k-points): from 8 s (bands at 7 k-points) to 11 s (bands at 35 k-points) on 4 vCPUs (AMD EPYC), summing to 29 s.", "r²SCAN+SOC single point with band energies (9 atoms, 36 k-points, with a search for the band edges over many further k-points): 48 s on 16 vCPUs (Intel Xeon).", "Together these used 16 vCPU-minutes."]}}